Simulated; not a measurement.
{"material": "P4/mmm PdHg(101) on R-3m PtCoO₂(01-12)", "family": "joints between two conductors", "design": {"substrate": "PtCoO2", "film": "PdHg", "fit": 1}, "method": "One abrupt interface between two stoichiometric slabs in vacuum, at 0 K, with the film strained to the substrate. Each crystal was relaxed beforehand in r²SCAN+rVV10 in VASP. The learned potential PET-MAD ranked its faces and endings, and with D3 chose the arrangement, and but for a ferromagnet set the film's thinning and inner displacements and each slab's far face, which DFT holds as they are. r²SCAN+rVV10 in our DFT code (PAW, 480 eV, dipole correction) relaxed up to 6 Å on each side of the interface, and the same atoms of each slab alone, for up to three pairs of endings. The values are those of the pair with the highest work of separation less what its two cuts cost in the potential.", "check_against_measurements": {"summary": "The works were compared with published values for 30 pairs. The 6 pairs of solid elements, whose values rest on estimated surface energies, were 0.27 J/m² off (root mean square), but the 24 of a metal on a carbide, nitride or boride, mostly measured as liquid drops and then raised by 28% (the median by which the solid metals' calculated surface energies exceed their liquids' measured surface tensions), were 1.3 J/m² too high on average, and their differences hardly beat predicting none (1.15 against 1.26 J/m²). The work functions of 41 faces, nearly all of elements, were 0.31 eV off, and 0.11 eV too low on average. Works between other compounds, and the distance, are unchecked. About a fifth of the library was added after this comparison: most of its magnets, ordered alloys and semimetals, every crystal of over 24 atoms, and those with Pr, Nd or a noble gas.", "properties": {"work of separation": {"bar": "missed, with an error in a change of 1.18 J/m², against a bar of 0.45 and 1.44 for predicting no change", "least_change_taken_as_resolved": "1.45 J/m²"}, "contact potential": {"bar": "missed, with an error in a change of 0.41 eV, against a bar of 0.30 and 0.82 for predicting no change", "least_change_taken_as_resolved": "0.45 eV"}}}, "warnings": ["Nothing tests whether the two crystals would react, or whether this interface could be grown. Other faces, endings or oxygen contents can give very different values."], "substrate": {"formula": "PtCoO2", "space_group": "R-3m", "lattice_lengths_A": [2.815, 2.815, 17.819], "face": "(01-12)", "cells_in_the_ending": 1, "outer_planes_before_relaxing": "O, PtCo at 0.5 Å, O at 1.1 Å, O at 2.4 Å", "bare_work_function_eV": 4.97}, "film": {"formula": "PdHg", "space_group": "P4/mmm", "lattice_lengths_A": [3.03, 3.03, 3.791], "face": "(101)", "cells_in_the_ending": 1, "outer_planes_before_relaxing": "PdHg, PdHg at 2.4 Å", "bare_work_function_eV": 4.77}, "fit": "6 cells of PdHg(101) on 5 of PtCoO₂(01-12), with [010] along [01-1-1], in 86.7 Å² and 160 atoms; the film is strained by +1.6% and −3.3% in the plane and +0.9% along its normal", "values": {"work_of_separation_J_per_m2": 1.58, "shortest_distance_across_A": 2.19, "contact_potential_eV": -0.2}, "standard_errors": {}, "definitions": {"work_of_separation_J_per_m2": "The energy to part the interface into two relaxed slabs, with the film still strained.", "shortest_distance_across_A": "The shortest distance between an atom of the substrate and one of the film.", "contact_potential_eV": "The film's work function less the substrate's, on the bare faces that join."}, "search": ["the learned potential PET-MAD, with D3's dispersion, relaxed 32 placings, and has a work of separation of 1.65 J/m² for this one", "PtCoO₂ ends, before relaxing and in one cell of its face, in O, PtCo at 0.5 Å, O at 1.1 Å, O at 2.4 Å", "PdHg ends, before relaxing and in one cell of its face, in PdHg, PdHg at 2.4 Å"], "other_endings": [], "bonding": "shortest distance across 2.19 Å (Pd–O, the film's atom first); contacts within 1.17 times their covalent radii and 0.7 Å of both atoms' shortest: Pd–O 3.5 per nm² at 2.19–2.38 Å, Hg–Co 3.5 per nm² at 2.64–2.82 Å, Pd–Co 2.3 per nm² at 2.71–2.72 Å, Pd–Pt 4.6 per nm² at 2.73–3.18 Å, Hg–Pt 4.6 per nm² at 2.91–3.12 Å", "structure": {"cell_A": [[0.0, 6.158, 0.0], [-14.077, 0.0, 0.0], [0.0, 0.0, 35.84]], "symbols": "O Co Pt O O Co Pt O O Co Pt O O Co Pt O O Co Pt O O Co Pt O O Co Pt O O Co Pt O O Co Pt O O Co Pt O O Co Pt O O Co Pt O O Co Pt O O Co Pt O O Co Pt O O Co Pt O O Co Pt O O Co Pt O O Co Pt O O Co Pt O O Co Pt O O Co Pt O O Co Pt O O Co Pt O O Co Pt O Pd Hg Pd Hg Pd Hg Pd Hg Pd Hg Pd Hg Pd Hg Pd Hg Pd Hg Pd Hg Pd Hg Pd Hg Pd Hg Pd Hg Pd Hg Pd Hg Pd Hg Pd Hg Pd Hg Pd Hg Pd Hg Pd Hg Pd Hg Pd Hg Pd Hg Pd Hg Pd Hg Pd Hg Pd Hg Pd Hg", "substrate_atoms": 100, "positions_from_the_learned_potential_A": [[-9.85, 2.41, 6.9], [-11.26, 3.49, 7.41], [-9.85, 0.53, 7.45], [-9.85, 4.72, 7.87], [-11.26, 3.09, 9.21], [-9.85, 4.24, 9.71], [-11.26, 1.15, 9.76], [-11.26, 5.38, 10.25], [-9.85, 3.73, 11.54], [-11.26, 4.87, 12.06], [-9.85, 1.79, 12.06], [-9.85, 6.02, 12.59], [-11.26, 4.38, 13.88], [-9.86, 5.52, 14.42], [-11.26, 2.44, 14.39], [-11.26, 0.51, 14.92], [-9.86, 5.02, 16.25], [-11.26, 0.03, 16.77], [-9.85, 3.07, 16.71], [-9.85, 1.16, 17.24], [-7.04, 2.41, 6.9], [-8.44, 3.49, 7.41], [-7.04, 0.53, 7.45], [-7.04, 4.72, 7.87], [-8.45, 3.09, 9.21], [-7.04, 4.24, 9.71], [-8.45, 1.15, 9.76], [-8.45, 5.38, 10.25], [-7.04, 3.73, 11.54], [-8.45, 4.87, 12.06], [-7.04, 1.79, 12.06], [-7.04, 6.02, 12.58], [-8.45, 4.37, 13.88], [-7.04, 5.52, 14.41], [-8.45, 2.44, 14.38], [-8.45, 0.5, 14.91], [-7.04, 5.04, 16.24], [-8.45, 0.06, 16.75], [-7.05, 3.09, 16.7], [-7.04, 1.17, 17.19], [-4.22, 2.41, 6.9], [-5.63, 3.49, 7.41], [-4.22, 0.53, 7.45], [-4.22, 4.72, 7.87], [-5.63, 3.09, 9.21], [-4.22, 4.24, 9.71], [-5.63, 1.15, 9.76], [-5.63, 5.38, 10.25], [-4.22, 3.73, 11.54], [-5.63, 4.87, 12.06], [-4.22, 1.79, 12.06], [-4.22, 6.02, 12.59], [-5.63, 4.37, 13.88], [-4.22, 5.51, 14.42], [-5.63, 2.44, 14.39], [-5.63, 0.5, 14.92], [-4.22, 5.01, 16.26], [-5.63, 0.04, 16.76], [-4.22, 3.07, 16.73], [-4.22, 1.15, 17.24], [-1.41, 2.41, 6.9], [-2.81, 3.49, 7.41], [-1.41, 0.53, 7.45], [-1.41, 4.72, 7.87], [-2.81, 3.09, 9.21], [-1.41, 4.24, 9.71], [-2.82, 1.15, 9.76], [-2.81, 5.38, 10.25], [-1.41, 3.73, 11.54], [-2.82, 4.87, 12.06], [-1.41, 1.79, 12.06], [-1.41, 6.02, 12.58], [-2.82, 4.37, 13.88], [-1.41, 5.52, 14.41], [-2.82, 2.44, 14.38], [-2.82, 0.5, 14.92], [-1.4, 5.03, 16.23], [-2.82, 0.04, 16.75], [-1.4, 3.09, 16.68], [-1.41, 1.17, 17.18], [-12.67, 2.41, 6.9], [-14.07, 3.49, 7.41], [-12.67, 0.53, 7.45], [-12.67, 4.72, 7.87], [-14.08, 3.09, 9.21], [-12.67, 4.24, 9.71], [-0.0, 1.15, 9.76], [-14.08, 5.38, 10.25], [-12.67, 3.73, 11.54], [0.0, 4.87, 12.06], [-12.67, 1.79, 12.06], [-12.67, 6.02, 12.59], [-14.07, 4.37, 13.88], [-12.67, 5.52, 14.41], [-14.07, 2.44, 14.38], [-14.07, 0.5, 14.91], [-12.66, 5.02, 16.25], [-14.07, 0.06, 16.75], [-12.67, 3.07, 16.72], [-12.68, 1.15, 17.25], [-7.67, 0.57, 28.65], [-5.34, 2.11, 28.94], [-5.64, 0.57, 26.39], [-8.0, 2.11, 26.37], [-8.34, 0.57, 24.03], [-6.0, 2.11, 24.03], [-6.36, 0.55, 21.67], [-8.68, 2.12, 21.65], [-8.91, 0.48, 19.34], [-6.5, 2.12, 19.4], [-2.98, 0.57, 28.65], [-0.65, 2.11, 28.94], [-0.94, 0.57, 26.39], [-3.31, 2.11, 26.37], [-3.65, 0.57, 24.03], [-1.3, 2.11, 24.03], [-1.63, 0.55, 21.66], [-3.98, 2.11, 21.7], [-4.19, 0.53, 19.35], [-1.83, 2.12, 19.4], [-12.36, 0.57, 28.65], [-10.03, 2.11, 28.94], [-10.33, 0.57, 26.39], [-12.69, 2.11, 26.37], [-13.04, 0.57, 24.03], [-10.69, 2.11, 24.03], [-11.04, 0.56, 21.66], [-13.37, 2.12, 21.66], [-13.54, 0.5, 19.34], [-11.2, 2.19, 19.39], [-7.67, 3.65, 28.65], [-5.34, 5.19, 28.94], [-5.64, 3.65, 26.39], [-8.0, 5.19, 26.37], [-8.34, 3.65, 24.03], [-6.0, 5.19, 24.03], [-6.34, 3.67, 21.7], [-8.67, 5.17, 21.64], [-8.81, 3.66, 19.19], [-6.48, 5.15, 19.18], [-2.98, 3.65, 28.65], [-0.65, 5.19, 28.94], [-0.94, 3.65, 26.39], [-3.31, 5.19, 26.37], [-3.65, 3.65, 24.03], [-1.3, 5.19, 24.03], [-1.65, 3.68, 21.7], [-3.98, 5.2, 21.67], [-4.18, 3.64, 19.36], [-1.86, 5.16, 19.17], [-12.36, 3.65, 28.65], [-10.03, 5.19, 28.94], [-10.33, 3.65, 26.39], [-12.69, 5.19, 26.37], [-13.04, 3.65, 24.03], [-10.69, 5.19, 24.03], [-11.03, 3.69, 21.71], [-13.37, 5.17, 21.64], [-13.62, 3.66, 19.23], [-11.21, 5.13, 19.18]], "relaxed_positions_A": [[-9.85, 2.41, 6.9], [-11.26, 3.49, 7.41], [-9.85, 0.53, 7.45], [-9.85, 4.72, 7.87], [-11.26, 3.09, 9.21], [-9.85, 4.24, 9.71], [-11.26, 1.15, 9.76], [-11.26, 5.38, 10.25], [-9.85, 3.73, 11.54], [-11.26, 4.87, 12.06], [-9.85, 1.79, 12.06], [-9.85, 6.02, 12.59], [-11.26, 4.37, 13.89], [-9.86, 5.52, 14.42], [-11.26, 2.43, 14.4], [-11.26, 0.51, 14.93], [-9.86, 5.03, 16.25], [-11.26, 0.03, 16.8], [-9.85, 3.07, 16.72], [-9.83, 1.15, 17.26], [-7.04, 2.41, 6.9], [-8.44, 3.49, 7.41], [-7.04, 0.53, 7.45], [-7.04, 4.72, 7.87], [-8.45, 3.09, 9.21], [-7.04, 4.24, 9.71], [-8.45, 1.15, 9.76], [-8.45, 5.38, 10.25], [-7.04, 3.73, 11.54], [-8.45, 4.87, 12.06], [-7.04, 1.79, 12.06], [-7.04, 6.02, 12.58], [-8.45, 4.37, 13.88], [-7.04, 5.52, 14.42], [-8.45, 2.43, 14.39], [-8.45, 0.51, 14.92], [-7.04, 5.04, 16.23], [-8.45, 0.05, 16.76], [-7.05, 3.09, 16.69], [-7.04, 1.17, 17.19], [-4.22, 2.41, 6.9], [-5.63, 3.49, 7.41], [-4.22, 0.53, 7.45], [-4.22, 4.72, 7.87], [-5.63, 3.09, 9.21], [-4.22, 4.24, 9.71], [-5.63, 1.15, 9.76], [-5.63, 5.38, 10.25], [-4.22, 3.73, 11.54], [-5.63, 4.87, 12.06], [-4.22, 1.79, 12.06], [-4.22, 6.02, 12.59], [-5.63, 4.37, 13.88], [-4.22, 5.52, 14.42], [-5.63, 2.44, 14.39], [-5.63, 0.51, 14.92], [-4.22, 5.02, 16.25], [-5.62, 0.05, 16.76], [-4.22, 3.08, 16.72], [-4.23, 1.16, 17.24], [-1.41, 2.41, 6.9], [-2.81, 3.49, 7.41], [-1.41, 0.53, 7.45], [-1.41, 4.72, 7.87], [-2.81, 3.09, 9.21], [-1.41, 4.24, 9.71], [-2.82, 1.15, 9.76], [-2.81, 5.38, 10.25], [-1.41, 3.73, 11.54], [-2.82, 4.87, 12.06], [-1.41, 1.79, 12.06], [-1.41, 6.02, 12.58], [-2.82, 4.37, 13.88], [-1.41, 5.52, 14.42], [-2.82, 2.43, 14.39], [-2.82, 0.51, 14.92], [-1.41, 5.03, 16.23], [-2.82, 0.04, 16.77], [-1.4, 3.08, 16.69], [-1.41, 1.17, 17.19], [-12.67, 2.41, 6.9], [-14.07, 3.49, 7.41], [-12.67, 0.53, 7.45], [-12.67, 4.72, 7.87], [-14.08, 3.09, 9.21], [-12.67, 4.24, 9.71], [-0.0, 1.15, 9.76], [-14.08, 5.38, 10.25], [-12.67, 3.73, 11.54], [0.0, 4.87, 12.06], [-12.67, 1.79, 12.06], [-12.67, 6.02, 12.59], [-14.07, 4.37, 13.88], [-12.67, 5.52, 14.43], [-14.07, 2.43, 14.39], [-14.07, 0.51, 14.92], [-12.67, 5.02, 16.25], [-14.08, 0.05, 16.76], [-12.67, 3.07, 16.73], [-12.7, 1.15, 17.27], [-7.55, 0.6, 28.66], [-5.22, 2.14, 28.95], [-5.51, 0.6, 26.4], [-7.88, 2.14, 26.38], [-8.22, 0.6, 24.04], [-5.87, 2.14, 24.04], [-6.27, 0.58, 21.68], [-8.61, 2.14, 21.67], [-9.0, 0.53, 19.38], [-6.57, 2.15, 19.4], [-2.85, 0.6, 28.66], [-0.52, 2.14, 28.95], [-0.82, 0.6, 26.4], [-3.18, 2.14, 26.38], [-3.53, 0.6, 24.04], [-1.18, 2.14, 24.04], [-1.56, 0.57, 21.67], [-3.9, 2.12, 21.7], [-4.27, 0.55, 19.34], [-1.89, 2.14, 19.4], [-12.24, 0.6, 28.66], [-9.91, 2.14, 28.95], [-10.2, 0.6, 26.4], [-12.57, 2.14, 26.38], [-12.91, 0.6, 24.04], [-10.57, 2.14, 24.04], [-10.98, 0.59, 21.68], [-13.31, 2.15, 21.67], [-13.59, 0.53, 19.38], [-11.27, 2.22, 19.38], [-7.55, 3.68, 28.66], [-5.22, 5.21, 28.95], [-5.51, 3.68, 26.4], [-7.88, 5.22, 26.38], [-8.22, 3.68, 24.04], [-5.87, 5.22, 24.04], [-6.26, 3.68, 21.73], [-8.6, 5.2, 21.65], [-8.9, 3.68, 19.25], [-6.59, 5.18, 19.2], [-2.85, 3.68, 28.66], [-0.52, 5.21, 28.95], [-0.82, 3.68, 26.4], [-3.18, 5.22, 26.38], [-3.53, 3.68, 24.04], [-1.18, 5.22, 24.04], [-1.57, 3.69, 21.72], [-3.91, 5.22, 21.67], [-4.26, 3.67, 19.38], [-1.91, 5.18, 19.2], [-12.24, 3.68, 28.66], [-9.91, 5.21, 28.95], [-10.2, 3.68, 26.4], [-12.57, 5.22, 26.38], [-12.91, 3.68, 24.04], [-10.57, 5.22, 24.04], [-10.95, 3.69, 21.73], [-13.29, 5.19, 21.65], [-13.69, 3.68, 19.24], [-11.27, 5.15, 19.23]], "largest_force_eV_per_A": 0.024}, "run_times": ["structure search with the learned potential PET-MAD and D3 (160 atoms): 273 s on 16 vCPUs (Intel Xeon).", "r²SCAN+rVV10 relaxation of a slab in our DFT code, 3 runs (60 to 160 atoms): 84 to 1,117 s each on 16 vCPUs (AMD EPYC, Intel Xeon).", "r²SCAN+rVV10 single point of a slab in our DFT code, 3 runs (60 to 160 atoms): 77 to 342 s each on 16 vCPUs (AMD EPYC, Intel Xeon)."]}